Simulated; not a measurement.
{"formula": "FeS2", "space_group": "Pa-3", "property": "sound speeds, the Debye temperature, and rough estimates of the thermal conductivity", "method": {"name": "Christoffel's equation for sound, starting from the crystal as relaxed in PBEsol", "program": "dft", "run_in": "PBEsol", "by_quantity": ["Debye temperature, longitudinal speed of sound, transverse speed of sound: PBEsol, from the elastic constants"], "in_general": "The elastic constants, from strained cells in the ground state's own method, give the speeds and the Debye temperature. Cahill's model gives the conductivity of a glass, and Slack's formula a rough one for the crystal, with no scattering calculated and the anharmonicity guessed from Poisson's ratio. In our test on 51 measured crystals, with r²SCAN's elastic constants, Slack's was typically off by a factor of 2.6, either way. The ground state's own program gives the stresses. Our own scripts fit the elastic constants to them, and apply the published formulas."}, "structure": {"cell": {"a": 5.323}, "sites": [["Fe", "4a", 0, 0, 0], ["S", "8c", 0.3817, 0.3817, 0.3817]], "relaxed_in": "PBEsol", "starting_structure": "a measured one from the Crystallography Open Database"}, "values": {"longitudinal_sound_speed_of_a_polycrystal_in_km/s": 8.57, "shear_sound_speed_of_a_polycrystal_in_km/s": 5.39, "Debye_mean_of_the_sound_speeds_in_km/s": 5.89, "highest_sound_speed_in_any_direction_in_km/s": 9.31, "lowest_sound_speed_in_any_direction_in_km/s": 4.87, "acoustic_impedance_of_a_polycrystal_in_MRayl": 45.2, "Debye_temperature_from_the_elastic_constants_in_K": 754, "least_lattice_thermal_conductivity_at_300_K_by_Cahill's_model_in_W/(m_K)": 1.45, "lattice_thermal_conductivity_at_300_K_by_Slack's_formula_in_W/(m_K)": 60.0}, "notes_on_the_results": {"notes": ["Sound, from the elastic constants by the DFT code's PBEsol: in a polycrystal 8.57 km/s lengthwise and 5.39 in shear, from a bulk modulus of 183 GPa, a shear modulus of 153 GPa and a density of 5.28 g/cm³. Its acoustic impedance is 45.2 MRayl.", "The three waves' speeds in km/s are 9.31, 4.87 and 4.87 along a. Over all directions they range from 4.87 to 9.31.", "Debye temperature: 754 K, from a mean speed of 5.89 km/s, which is over the single crystal's directions and weights the slowest waves most.", "Cahill's model gives 1.45 W/(m K) at 300 K for the conductivity that its lattice would have as a glass, which is roughly the least that it could have.", "Slack's formula gives 60 W/(m K) at 300 K, for 12 atoms in the primitive cell and a Grüneisen parameter of 1.19, which is only guessed from Poisson's ratio, 0.17. No scattering of phonons was calculated."]}, "run_times": {"this_calculation": ["PBEsol relaxation in a fixed cell for the elastic constants, 2 runs (12 atoms, 13×13×13 k-mesh, 4 steps): 45 to 56 s each on 16 vCPUs (AMD EPYC)."]}}